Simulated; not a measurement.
{"formula": "BiTa7O19", "space_group": "P-6c2", "property": "point defect", "of": {"defect": "F on O's site", "site": ["O", "12l", 0.4209, 0.0875, 0.6537]}, "method": {"name": "HSE06 supercell at one k-point, with the atoms held where r²SCAN left them after a search in PBEsol, and corrected for its size", "program": "VASP 6.6.1, with our DFT code for the band gap and the permittivities, and pydefect 0.10.1 for the correction"}, "notes": ["The remaining notes are on the crystal's structure and ground state.", "With spin–orbit coupling a gap in r²SCAN is usually too narrow, so it needn't be nearer the real one than the gap without."], "caution": "Some of these results are doubtful; see the notes after them.", "structure": {"cell": {"a": 6.226, "c": 20.055}, "sites": [["Bi", "2a", 0, 0, 0], ["Ta", "2c", "1/3", "2/3", 0], ["Ta", "12l", 0.0266, 0.3341, 0.1564], ["O", "4g", 0, 0, 0.134], ["O", "4h", "1/3", "2/3", 0.1669], ["O", "6k", 0.0437, 0.2922, 0.25], ["O", "12l", 0.0991, 0.3832, 0.0571], ["O", "12l", 0.4209, 0.0875, 0.6537]], "relaxed_in": "r²SCAN", "starting_structure": "a measured one from the Crystallography Open Database"}, "values": {"stable_charges": null, "transition_levels": null}, "ground_state": {"method": "r²SCAN", "program": "our DFT code", "energy_above_hull_meV_per_atom": 0, "magnetic_order": "none"}, "notes_on_the_results": {"notes": ["Charges from +1 to −1 were calculated, in a supercell of 162 atoms whose images lie 10.8 Å apart. There, at one mean-value k-point, away from Γ, VASP relaxed twelve defect structures with PBEsol, and then, with r²SCAN, the best at each charge that the defect held. A relaxation stops, often at its first step in the second functional, once it is predicted to gain under 4 meV more in the first or 8 meV in the second, and that gain is counted. One that runs out of steps may have up to 50 meV left. The size correction (after Kumagai and Oba) uses a static permittivity of 40 to 75 by axis. Of three sites it is on the one that is lowest at a charge of +1, by 0.00 and 0.38 eV in PBEsol. Its other charges were started only there, and on another site its levels may differ. Of the five sites that O has, only three were calculated.", "VASP then ran HSE06 on three of the defect's structures and on the perfect cell, with the atoms held. Those are the states that were stable in r²SCAN or might become so, and the hybrid hasn't tested any other charge. The valence-band top is the perfect cell's highest level, moved by r²SCAN's step from its k-point to the true top, and the gap of 4.4 eV is HSE06's by our DFT code. These values leave out spin–orbit coupling, which narrows the ground state's gap by 0.31 eV.", "Its levels in HSE06 aren't settled, since not every run finished soundly.", "Counting from the valence-band top, the study from r²SCAN's energies, in the same gap, has (+1/0) not settled.", "These further numbers aren't settled. By HSE06's own states, at +1 and 0, (+1/0) lies 0.14 eV below the conduction-band bottom. The energy of an electron in a wide orbital depends on the cell. At its one k-point, the perfect crystal's lowest empty level lies 0.09 eV above the conduction-band bottom, and the electron gains up to 0.06 eV by exchange with itself.", "The remaining notes are on the crystal's structure and ground state.", "The ground state's band edges weren't searched for again with spin–orbit coupling, so its gap with that may be too wide.", "Without spin–orbit coupling, a wide gap in r²SCAN of an oxide of Bi is typically within about 10% of the measured edge of absorption."], "on_the_method": {"known_error": "Twenty donors' levels were 0.13 eV from measured ones on average, but the eight deeper than 0.1 eV were 0.3 off and the worst 1.2."}}, "run_times": {"this_property": ["Our DFT code, r²SCAN single point (54 atoms, 32 k-points): 49 s on 4 vCPUs (AMD EPYC).", "Our DFT code, HSE06 single point with band energies (54 atoms, 9 k-points, bands at 1 k-point): 3.2 min on 16 vCPUs (AMD EPYC).", "Our DFT code, r²SCAN single point with band energies (54 atoms, 50 k-points, bands at 4 k-points): 45 s on 4 vCPUs (Intel Xeon 6975P-C).", "Our DFT code, r²SCAN DFPT Γ-point phonons, permittivity and Born charges with their ground state (54 atoms, 32 k-points, further k-points of its own for the field's response): 8.1 min on 16 vCPUs (AMD EPYC).", "pydefect, finite-size charge corrections, 18 runs: 2 to 7 s each on 4 vCPUs, summing to 61 s.", "Its runs, timed or not, include those on the perfect crystal, and the semilocal search for the defect's structures."]}}